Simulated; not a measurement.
{"formula": "TlPuSe4", "space_group": "P4/nbm", "property": "relaxed structure and formation energy", "method": {"name": "r²SCAN+rVV10", "program": "dft", "known_error": "On compounds of Pa to Cm in our tests, with or without rVV10, it missed over 50 measured formation enthalpies by 0.07 to 0.08 eV per atom and 147 volumes by 2.2% on average."}, "notes": ["A learned potential took the relaxation's first steps, and DFT finished it. No distortion of lower symmetry was looked for, except any that an order of spins or orbitals brings, so the crystal may be unstable against one.", "The values with spin–orbit coupling rest on a further run, with no atom moved and the spins started along c. All the others leave it out. With Pa to Cm we haven't tested the coupling's effect on the formation energy against measurement, and it can differ much between functionals and between programs.", "The hull is built from a list of measured and predicted phases of these elements, in the same method. Most of those were relaxed by a learned potential and then loosely by DFT, which in a few left the potential's cell as it was.", "In our tests the cohesive energies of Th to Cm missed by up to 1 eV per atom.", "Without spin–orbit coupling, which lowers free atoms of Tl, Pb, Bi and Po, the cohesive energy is too high.", "The density takes Pu's mass number as 244.", "Our list of phases has no other structure of this formula, so none was compared.", "A partly filled 5f shell has several states in r²SCAN, and a calculation can end in one that is up to 0.1 eV per atom above the lowest, with another gap and another ranking of the magnetic orders.", "The moments on plutonium are the spins alone, without the orbital moment, which opposes the spin and is usually as large or larger. The real moments on plutonium, and their order, may be quite different, or they may vanish. With five 5f electrons plutonium's real moment is about 1 μB at most, and with six it is zero, so a larger spin here doesn't mean a larger real moment.", "Plutonium has no stable isotope, so this crystal is radioactive.", "Its band edges weren't searched for again with spin–orbit coupling, so its gap with that may be too wide. Its two gaps alone don't show whether spin–orbit coupling has inverted the bands.", "With spin–orbit coupling a gap in r²SCAN+rVV10 is usually too narrow, unless the bands are inverted, so it needn't be nearer the real one than the gap without.", "r²SCAN+rVV10 can choose the wrong magnetic order, or give one to a crystal that really has none."], "caution": "Some of these results are doubtful; see the notes after them.", "values": {"formation_energy_eV_per_atom": -0.947, "energy_above_hull_meV_per_atom": 21, "cohesive_energy_eV_per_atom": 3.76, "band_gap_eV": 0.27, "gap_is_direct": false, "least_direct_gap_eV": 0.29, "density_g_per_cm3": 7.81, "volume_Å3_per_atom": 27.08, "magnetic_order": "antiferromagnetic", "kind_of_order_is_decided_in_this_method": false, "net_moment_μB_per_formula_unit": 0.0, "formation_energy_with_spin_orbit_eV_per_atom": -0.904, "band_gap_with_spin_orbit_eV": 0.1, "dimensions_of_bonding": 3, "is_polar": false, "nearest_neighbours_Å": {"Se–Se": 2.4, "Pu–Se": 3.0, "Tl–Se": 3.41}, "neighbours": {"Tl": "8 Se at 3.41 Å", "Pu": "8 Se at 3.00 Å [PuSe₈ square antiprism]", "Se": "1 Se at 2.40 Å, 2 Pu at 3.00 Å and 2 Tl at 3.41 Å"}, "lowest_mixture_of_other_formulas": [{"formula": "Pu2Se5", "space_group": "P4_2/nmc", "share_of_atoms": 0.583, "formation_energy_eV_per_atom": -1.448, "structure_is_by_analogy": true}, {"formula": "TlSe", "space_group": "I4/mcm", "share_of_atoms": 0.333, "formation_energy_eV_per_atom": -0.371, "structure_is_from": "the Materials Project"}, {"formula": "Se", "share_of_atoms": 0.083}], "energy_above_that_mixture_meV_per_atom": 21}, "structure": {"origin_choice": 2, "cell": {"a": 6.286, "c": 8.224}, "sites": [["Tl", "2a", 0.25, 0.25, 0], ["Pu", "2b", 0.25, 0.25, 0.5], ["Se", "8m", 0.1151, 0.8849, 0.2882]], "relaxed_in": "r²SCAN+rVV10", "before_relaxation": {"source": "a calculated one from the Alexandria database", "space_group": "P4/nbm", "origin_choice": 2, "cell": {"a": 6.255, "c": 8.455}, "sites": [["Tl", "2a", 0.25, 0.25, 0], ["Pu", "2b", 0.25, 0.25, 0.5], ["Se", "8m", 0.1118, 0.8882, 0.2927]]}}, "notes_on_the_results": {"notes": ["Through its 8 Se, Tl shares faces with 2 Pu, edges with 4 Tl, and corners with 8 Pu. Through its 8 Se, Pu shares faces with 2 Tl, edges with 4 Pu, and corners with 8 Tl.", "The formation energy is relative to hcp Tl, distorted δ-Pu (not its usual form, antiferromagnetic in r²SCAN+rVV10, unlike the real metal) and trigonal Se.", "The magnetic order is undecided, since the states that were compared may fill their orbitals differently.", "Its gap is called direct or indirect in the zone of the magnetic cell, which is twice as large as the crystal's primitive cell and folds its bands. r²SCAN puts the filled 5f levels of plutonium too high and the empty ones too low, so the real gap may be much wider than r²SCAN's."]}, "run_times": {"relaxation_and_ground_state": ["The learned potential PET-OMat, first guess at the structure, which DFT may not use (12 atoms): 9 s on 4 vCPUs (AMD EPYC).", "r²SCAN+rVV10 single point, 4 runs (12 atoms, spin-polarised): from 32 s to 47 s (both of those: 96 k-points, light settings) on 4 vCPUs, summing to 2.5 min.", "r²SCAN+rVV10 single point, 9 runs (spin-polarised): from 33 s (12 atoms, 128 k-points, light settings) to 1.7 min (24 atoms, 48 k-points, light settings) on 16 vCPUs (Intel Xeon), summing to 8.8 min.", "r²SCAN+rVV10 relaxation, 4 runs (spin-polarised): from 2.4 min (24 atoms, 72 k-points, 2 steps) to 9.1 min (24 atoms, 32 k-points, 7 steps) on 16 vCPUs (Intel Xeon), summing to 18 min.", "r²SCAN+rVV10 single point with band energies, 4 runs (24 atoms, spin-polarised): from 83 s (72 k-points, bands at 35 k-points) to 2.9 min (72 k-points, bands at 62 k-points) on 16 vCPUs, summing to 8.8 min.", "r²SCAN+rVV10+SOC single point with band energies (24 atoms, 16 k-points, bands at 13 k-points): 13 min on 16 vCPUs (Intel Xeon).", "Together these used 13 vCPU-hours."]}}